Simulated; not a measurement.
{"formula": "KB4O6F", "space_group": "Cc", "property": "relaxed structure and formation energy", "method": {"name": "r²SCAN", "program": "dft", "known_error": "On oxides and halides in our tests, it missed measured formation enthalpies by 0.07 eV per atom and volumes by 1% on average. Its competing phases and elements may have used any of our builds. Put on one zero, their energies agreed within 0.13 meV per atom in nine of ten, but about one magnetic run in fifty ended in another state."}, "notes": ["The hull is built from a list of measured and predicted phases of these elements, in the same method. Most of those were relaxed by a learned potential and then loosely by DFT, which in a few left the potential's cell as it was.", "A label such as B1 counts that element's sites, in the structure's order.", "The formation energy is relative to bcc K, α-rhombohedral B, O₂ molecules and F₂ molecules.", "Our list of phases has no other structure of this formula, so none was compared.", "The gap in r²SCAN is typically 20 to 30% too narrow, by our tests."], "caution": "Some of these results are doubtful; see the notes after them.", "structure": {"cell": {"a": 6.767, "b": 11.438, "c": 7.406, "beta": 95.07}, "sites": [["K", "4a", 0, 0.1082, 0], ["B", "4a", -0.0398, 0.335, 0.5094], ["B", "4a", 0.1807, 0.1699, 0.5006], ["B", "4a", 0.333, 0.3559, 0.9387], ["B", "4a", 0.4891, 0.0552, 0.4609], ["O", "4a", 0.1882, 0.4406, 0.9303], ["O", "4a", -0.0925, 0.4507, 0.5103], ["O", "4a", 0.148, 0.2968, 0.5093], ["O", "4a", 0.3751, 0.1516, 0.4391], ["O", "4a", 0.3047, 0.2458, 1.0073], ["O", "4a", 0.5154, 0.3857, 0.8874], ["F", "4a", 0.6733, 0.3779, 0.1783]], "relaxed_in": "r²SCAN", "before_relaxation": {"source": "a calculated one from the Open Quantum Materials Database", "space_group": "Cc", "cell": {"a": 6.729, "b": 11.47, "c": 7.892, "beta": 113.03}, "sites": [["K", "4a", 0, 0.1223, 0], ["B", "4a", 0.0126, 0.3237, 0.4442], ["B", "4a", 0.1091, 0.1269, 0.4097], ["B", "4a", 0.2892, 0.3371, 0.9681], ["B", "4a", 0.4612, 0.0434, 0.4111], ["O", "4a", 0.0582, 0.3565, 0.8978], ["O", "4a", 0.0675, 0.4378, 0.4306], ["O", "4a", 0.1699, 0.2427, 0.4446], ["O", "4a", 0.2487, 0.0426, 0.3967], ["O", "4a", 0.3266, 0.2119, 0.952], ["O", "4a", 0.4045, 0.407, 0.8781], ["F", "4a", 0.3783, 0.3695, 0.1588]]}}, "values": {"formation_energy_eV_per_atom": -2.653, "energy_above_hull_meV_per_atom": 16, "cohesive_energy_eV_per_atom": 6.28, "band_gap_eV": 6.76, "gap_is_direct": true, "least_direct_gap_eV": 6.76, "density_g_per_cm3": 2.3, "volume_Å3_per_atom": 11.9, "magnetic_order": "none", "dimensions_of_bonding": 3, "is_polar": true, "nearest_neighbours_Å": {"B–O": 1.34, "B–F": 1.43, "K–O": 2.59}, "neighbours": {"K": "7 O at 2.59 to 2.90 Å and 2 F at 2.75 and 3.13 Å", "B1, B3 and B4": "3 O at 1.34 to 1.40 Å", "B2": "1 F at 1.43 Å and 3 O (1 at 1.45, 1 at 1.47 and 1 at 1.48 Å)", "O1, O2, O3, O4 and O5": "2 B at 1.34 to 1.47 Å (118 to 136° apart) and 1 K at 2.59 to 2.90 Å", "O6": "2 B at 1.37 and 1.48 Å (113° apart) and 2 K at 2.68 and 2.86 Å", "F": "1 B at 1.43 Å and 2 K at 2.75 and 3.13 Å"}, "shortest_distances_of_other_pairs_Å": {"K–B": 3.12}, "lowest_mixture_of_other_formulas": [{"formula": "K5B19O31", "space_group": "C2/c", "share_of_atoms": 0.688, "formation_energy_eV_per_atom": -2.596, "structure_is_from": "the Materials Project"}, {"formula": "B2O3", "space_group": "P3_121", "share_of_atoms": 0.188, "formation_energy_eV_per_atom": -2.544, "structure_is_from": "the Materials Project"}, {"formula": "KBF4", "space_group": "Pnma", "share_of_atoms": 0.125, "formation_energy_eV_per_atom": -3.254, "structure_is_from": "the Materials Project"}], "energy_above_that_mixture_meV_per_atom": 16}, "notes_on_the_results": {"notes": ["DFT reaches this structure both by itself and after a learned potential has taken the relaxation's first steps. No distortion of lower symmetry was looked for, except any that an order of spins or orbitals brings, so the crystal may be unstable against one.", "The crystal's relaxation moved far from the starting structure.", "Through their 3 O, B1, B3 and B4 each share corners with 3 B (B–O–B 113 to 136°). Through its 3 O and 1 F, B2 shares corners with 3 B (B–O–B 113 to 127°). That count leaves out K.", "No moments survive from a start with parallel spins.", "The band gap is direct, at Γ. The valence bands are as high at a point near k = (0, 0, 0.33), to within 0.01 eV. Here k is in the reciprocal axes of the conventional cell."]}, "run_times": {"relaxation_and_ground_state": ["The learned potential PET-MAD, first guess at the structure, which DFT may not use (24 atoms): 27 s on 4 vCPUs (AMD EPYC).", "r²SCAN single point, 2 runs (24 atoms, spin-polarised): 35 s (32 k-points) and 48 s (36 k-points) on 4 vCPUs (Intel Xeon).", "r²SCAN single point (24 atoms, 144 k-points): 24 s on 16 vCPUs (Intel Xeon).", "r²SCAN relaxation, 3 runs (24 atoms): from 8 s (3×3×3 k-mesh, 2 steps) to 41 s (32 k-points, 8 steps) on 16 vCPUs (Intel Xeon), summing to 66 s.", "r²SCAN single point with band energies (24 atoms, 32 k-points, bands at 79 k-points): 23 s on 16 vCPUs (Intel Xeon).", "r²SCAN single point with band energies, 2 runs (24 atoms, 32 k-points): 26 s (bands at 10 k-points) and 28 s (bands at 12 k-points) on 4 vCPUs (Intel Xeon).", "Together these used 41 vCPU-minutes."]}}